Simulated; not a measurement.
{"material": "amorphous Si₆₆Ca₃₄ oxide", "nominal_atomic_percent": {"Ca": 12.78, "O": 62.41, "Si": 24.81}, "how_its_cells_were_made": "The learned potential PET-MAD-S 1.6 cooled 6 melts of about 101 atoms (starting temperature 3600 to 4000 K) at 80 to 89 K/ps, with its pressure corrected to DFT's, to 45% of their starting temperature, and then to 300 K in a few ps. VASP, in r²SCAN+rVV10 without spin, then relaxed each glass's atoms and volume at 0 K. Springs kept the hot anions from pairing. So fast a quench leaves more disorder than a real glass has, and the composition may really crystallise or unmix.", "cell": "Number 1 of 6. One cell's values scatter about the glass's.", "atoms_in_the_cell": {"Ca": 13, "O": 63, "Si": 25}, "structure": {"method": "A learned potential's quench, last relaxed in r²SCAN+rVV10 by our DFT code.", "cubic_cell_side_angstrom": 11.254, "positions_angstrom": {"Ca": [[0.22, 10.04, 5.34], [0.76, 2.44, 8.53], [8.86, 0.75, 9.4], [8.46, 6.8, 1.06], [2.76, 10.63, 1.88], [2.45, 5.5, 8.46], [6.06, 9.77, 0.7], [1.46, 6.05, 1.0], [6.46, 2.58, 4.57], [4.24, 3.12, 1.95], [10.7, 8.77, 10.8], [3.58, 8.57, 9.69], [10.2, 3.75, 11.25]], "O": [[6.58, 0.11, 4.58], [10.32, 6.06, 11.11], [0.97, 3.91, 5.23], [5.89, 6.2, 6.47], [10.27, 6.65, 8.56], [7.56, 3.31, 6.8], [9.82, 2.11, 7.73], [9.88, 6.47, 5.95], [1.94, 10.1, 6.63], [9.64, 3.58, 5.46], [6.3, 3.85, 2.75], [1.27, 6.96, 10.03], [10.9, 2.71, 3.3], [0.08, 7.82, 4.27], [7.01, 2.35, 9.13], [0.76, 10.43, 0.09], [8.21, 8.38, 10.6], [7.03, 0.56, 10.96], [10.05, 10.16, 9.07], [4.34, 10.66, 7.73], [7.52, 8.76, 2.1], [6.89, 6.75, 8.95], [0.89, 1.29, 1.47], [4.75, 7.79, 0.19], [6.13, 3.07, 0.3], [1.06, 9.95, 3.24], [6.53, 7.78, 4.41], [3.59, 3.59, 5.46], [4.72, 6.69, 2.59], [4.06, 10.69, 5.07], [0.38, 4.49, 9.45], [2.79, 3.38, 7.98], [10.72, 1.56, 10.49], [4.27, 6.76, 8.51], [8.37, 9.68, 4.59], [1.14, 6.38, 6.96], [6.18, 9.34, 9.07], [9.41, 10.64, 6.52], [3.78, 10.47, 10.85], [3.53, 1.35, 0.98], [3.99, 7.34, 5.0], [0.06, 7.9, 1.61], [10.84, 8.61, 7.04], [2.33, 7.69, 2.81], [6.99, 10.92, 7.03], [0.79, 3.93, 1.24], [4.75, 1.59, 3.64], [8.43, 4.35, 1.11], [2.0, 1.18, 10.16], [8.45, 1.33, 5.44], [5.56, 8.74, 6.6], [10.59, 5.31, 3.68], [3.62, 5.32, 0.69], [2.85, 1.26, 6.54], [4.69, 1.58, 9.9], [8.87, 7.23, 3.56], [4.9, 10.37, 2.61], [2.24, 2.9, 3.21], [6.3, 5.69, 0.81], [5.21, 2.39, 7.02], [2.72, 5.36, 3.74], [8.33, 8.59, 7.86], [5.73, 4.52, 8.44]], "Si": [[3.53, 0.8, 10.74], [6.36, 3.17, 7.88], [7.91, 10.97, 5.59], [5.8, 9.97, 7.59], [6.87, 4.2, 1.3], [3.27, 10.92, 6.46], [3.47, 6.81, 3.57], [10.8, 3.88, 4.42], [5.5, 7.51, 5.59], [10.95, 6.96, 7.1], [0.91, 2.71, 2.24], [10.14, 6.71, 4.39], [5.07, 0.04, 3.91], [2.39, 3.96, 4.47], [5.66, 6.12, 8.1], [4.79, 6.39, 0.97], [7.76, 8.49, 3.64], [7.47, 8.24, 9.2], [9.64, 9.52, 7.68], [0.82, 8.42, 2.91], [11.19, 6.02, 9.75], [3.6, 2.66, 6.83], [8.97, 2.51, 6.46], [0.7, 0.74, 11.16], [6.19, 1.83, 10.5]]}}, "density": {"method": "The volume that VASP's r²SCAN+rVV10 gave after the learned potential's quench.", "known_error": "It was 4% from the measured density (root mean square) in 45 oxide glasses and dense films.", "g_per_cm3": 2.6}, "thermal_conductivity": {"method": "Calculated by the harmonic theory of Allen and Feldman, in r²SCAN+rVV10 without spin, by our plane-wave PAW DFT code. That relaxed the cell's atoms again at its volume, to 0.003 eV/Å, and found its force constants by perturbation theory, at 500 eV and Γ. They were interpolated to 4×4×4 wavevectors, with the long-ranged forces of the Born charges. A mode's diffusivity sums its couplings to the others by the heat flux, and we gave that sum's delta function a Gaussian's standard deviation of 1.3 meV, which is four spacings of the lower half of the modes. The modes have Bose–Einstein statistics, and the structure is frozen at every temperature. Anharmonicity, the long free paths of sound waves, any electrons' heat and a film's interfaces are left out.", "known_error": "It usually reads low, and it failed its check on films. For about 55 bulk oxide glasses at room temperature, it gave a median 0.8 of the measured value, and 0.65 to 1.1 for eight in ten. About a quarter of those were measured as diffusivities, which we multiplied by our own heat capacities. For 19 oxide and nitride films the median was 0.8 too, but that range was 0.5 to 1.6, and it predicted the changes between one laboratory's films no better than assuming none. In–Zn and In–Ga–Zn oxides read 0.45 to 0.75, and no oxide of Hf or Zr could be checked. Other temperatures are nearly unchecked, and the cold values can be much lower still, as Si₃N₄'s was at 100 K.", "at_300_k_w_per_m_k": 0.793, "along_x_y_and_z_at_300_k_w_per_m_k": [0.846, 0.79, 0.742], "by_temperature_w_per_m_k": {"100 K": 0.431, "150 K": 0.581, "200 K": 0.677, "250 K": 0.744, "300 K": 0.793, "400 K": 0.858, "500 K": 0.898, "600 K": 0.924}}, "dielectric_response": {"method": "Perturbation theory in r²SCAN+rVV10 by our DFT code, on a shifted 2×2×2 mesh, with the ions' part from the harmonic modes at Γ. One soft mode can dominate that part in a cell.", "known_error": "These weren't themselves checked against measurements. In 356 oxide cells both constants were a median 2% above those of a method in VASP, whose static constant erred by about 25% against measured oxides. That one was 1.6 to 1.8 times too high for five of nine films with much La or Zr, and only 0.4 to 0.6 of the four highest measured constants, those of Nb₂O₅, SrTa₂O₆, LaLuO₃ and a bismuth borate.", "electronic_dielectric_constant": 2.49, "static_dielectric_constant": 8.33, "mean_born_charges_e": {"Ca": 2.33, "O": -1.72, "Si": 3.13}}, "run_times": ["r²SCAN+rVV10 relaxation, perturbation theory with a field and Allen–Feldman sums in our DFT code (101 atoms): 514 s on 16 vCPUs (AMD EPYC)."]}